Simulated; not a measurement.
{"formula": "MgP2O6", "space_group": "C2/c", "property": "refractive index and optical absorption", "method": {"name": "r²SCAN by independent particles, moved to HSE06's gap, without excitons, local fields, phonons or spin–orbit coupling", "program": "dft", "known_error": "In our tests on 54 crystals with direct gaps over 1.2 eV, it missed the refractive index measured below the gap by 3% on average, while Abbe numbers were about a quarter too high, and absorption near the edge was often only half the measured."}, "notes": ["The onsets share the error of HSE06's gap. In our tests on 19 crystals other than halides to which it gave over 6 eV, HSE06 missed the measured gap, mostly an edge of absorption, by 0.65 eV on average, and was usually too narrow.", "The remaining notes are on the crystal's structure and ground state.", "A crystal with this formula and space group has been made, but this one began from another, predicted structure, and needn't have the same arrangement of atoms.", "The gap in r²SCAN is typically 20 to 30% too narrow, by our tests."], "structure": {"cell": {"a": 9.679, "b": 8.827, "c": 4.992, "beta": 107.96}, "sites": [["Mg", "4e", 0, 0.11, 0.25], ["P", "8f", 0.2122, 0.4101, 0.2402], ["O", "8f", 0.1255, 0.0714, 0.6592], ["O", "8f", 0.1484, 0.2564, 0.199], ["O", "8f", 0.1465, 0.4983, 0.454]], "relaxed_in": "r²SCAN", "starting_structure": "a calculated one from the Alexandria database"}, "values": {"refractive_index_at_long_wavelengths": 1.59, "electronic_permittivity": 2.53, "refractive_index_at_589_nm": 1.6, "refractive_index_at_589_nm_by_polarisation": {"at 6° from c": 1.59, "nearly perpendicular to the bc plane": 1.61, "along b": 1.61}, "birefringence_at_long_wavelengths": 0.025, "birefringence_at_589_nm": 0.026, "abbe_number": 90, "onset_of_direct_absorption_at_1_per_μm_eV": 8.26, "onset_above_band_gap_eV": 0.37, "onset_of_direct_absorption_at_10_per_μm_eV": 9.5, "direct_absorption_at_589_nm_per_μm": 0, "efficiency_of_an_ideal_solar_cell_0.5_μm_thick_by_direct_absorption_percent": 0.0}, "measured": ["Measured on Mg(PO3)2 (amorphous): refractive index 1.4974 (at 546.1 nm).", "Measured on Mg(PO3)2 (amorphous): refractive index 1.4974 (at 546.06 nm, melt-quenched glass)."], "ground_state": {"method": "r²SCAN", "program": "dft", "energy_above_hull_meV_per_atom": 0, "magnetic_order": "none"}, "notes_on_the_results": {"notes": ["Every transition is moved up by 1.20 eV, which makes the least direct gap 7.89 eV, as in HSE06. That is also its band gap.", "The transition across r²SCAN's least direct gap, at Γ, is weak: its Kane energy 2|p|²/m is 0.92 eV, as a mean over polarisations. The first transition at that point whose mean Kane energy is 1 eV or more lies 1.16 eV higher.", "Direct absorption that is under 1 per μm, but can still matter in a thick piece, begins at the least direct gap of 7.89 eV.", "Some polarisation reaches 1 per μm at 7.93 eV, and at 8.90 eV all of them do, a spread of 0.97 eV.", "Up to 15 eV, the mean ε₂, smoothed, has a peak of 3.6 at 11.9 eV."]}, "run_times": {"this_property": ["HSE06 single point with band energies (18 atoms, 30 k-points, bands at 2 k-points): 71 s on 16 vCPUs (Intel Xeon).", "r²SCAN single point with independent-particle optics, 2 runs (18 atoms, 90 k-points): 19 s (1 k-point for the optics, 37 empty bands) and 6.2 min (54 empty bands) on 4 vCPUs.", "Together these used 45 vCPU-minutes."]}}